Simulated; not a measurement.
{"formula": "AgScS2", "space_group": "P-3m1", "property": "band gap under pressure", "method": {"name": "r²SCAN, from cells of slightly less and more volume with the shape and atoms relaxed, at 0 K", "program": "dft", "known_error": "In our tests of r²SCAN on nine mostly stiff crystals without moments, the gap's dE/d ln V was on average 1.0 eV from the measured one and its dE/dP 7 meV per GPa, though a soft crystal's error per GPa can be many times that."}, "notes": ["The remaining notes are on the crystal's structure and ground state.", "r²SCAN puts Cu's and Ag's filled d levels too high, so such a compound's gap is typically 0.6 to 1.1 eV too narrow, and can close."], "values": {"gap_slope_with_pressure_meV_per_GPa": -47.2, "gap_slope_with_log_volume_eV": 3.66, "least_direct_gap_slope_with_log_volume_eV": 3.88, "hydrostatic_bulk_modulus_GPa": 77.5}, "structure": {"cell": {"a": 3.718, "c": 6.434}, "sites": [["Ag", "1a", 0, 0, 0], ["Sc", "1b", 0, 0, 0.5], ["S", "2d", "1/3", "2/3", 0.2739]], "relaxed_in": "r²SCAN", "starting_structure": "a calculated one from the Open Quantum Materials Database"}, "ground_state": {"method": "r²SCAN", "program": "dft", "energy_above_hull_meV_per_atom": 0, "band_gap_eV": 1.28, "magnetic_order": "none"}, "notes_on_the_results": {"notes": ["With 2% less and more volume (steps of 0.02 in ln V), and the shape and atoms relaxed, the pressure changes by +1.62 and −1.48 GPa, which is a bulk modulus of 77.5 GPa. Each 1% of volume changes a by 0.32% and c by 0.36%.", "The r²SCAN gap changes by −75 meV when squeezed and by +72 meV when stretched, so dE/d ln V is 3.66 eV and dE/dP is −47.2 meV per GPa.", "The least direct gap changes by −79 meV when squeezed and by +76 meV when stretched, so its dE/d ln V is 3.88 eV and its dE/dP is −50.1 meV per GPa."]}, "run_times": {"this_property": ["r²SCAN relaxation in a fixed cell, 5 runs (4 atoms, 576 k-points): from 7 s (2 steps) to 10 s (3 steps) on 4 vCPUs (AMD EPYC), summing to 39 s.", "r²SCAN single point with band energies, 3 runs (4 atoms, 144 k-points, bands at 38 k-points): 4 s each on 4 vCPUs (AMD EPYC), summing to 12 s.", "Together these used 3.4 vCPU-minutes."]}}